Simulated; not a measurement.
{"material": "amorphous SiO₂/largely crystalline HfO₂ with an oxide layer of 75% In and 25% Ta", "family": "dipole layers between amorphous silica and largely crystalline hafnia", "design": {"dopant": "Ta", "codopant": "In", "share": 75}, "added_cations_1e14_per_cm2": {"In": 5.44, "Ta": 1.81}, "method": "Learned potentials made this structure. NEP89 quenched the two films, and PET-MAD relaxed them, and then, with every mass set to 25 u, melted the middle of the stack at 5000 K, held it at 3200 K for 4.5 ps, cooled it to 1400 K in 9 ps and then to 100 K, and relaxed it. r²SCAN at 500 eV (PAW, Γ point, dipole correction) then relaxed it for up to 12 steps, towards 0.12 eV/Å. Atoms tagged 0 stayed where the potentials put them, and those tagged 2 moved as one body. The undoped stacks' and crystalline oxides' values were calculated beforehand in the DFT code, with the same PAW files. A threshold shift is the vacuum step of a blank, which is the same stack with a layer of HfO₂, less this stack's.", "check_against_measurements": "This method missed its check: for six elements, differences between mean shifts were 0.32 V off, where 0.25 was allowed and predicting no change gives 0.44. That supports a large change's direction, and not its size. The other quantities are unchecked. No measured shift was compared for In.", "limits": "There is no silicon channel, gate metal or fixed charge, and the layer was put at the interface by hand. The potentials have no explicit long-range electrostatics. PET-MAD's energies favour large dipoles more than r²SCAN's do, so it probably exaggerates differences between layers. The slab's free faces can set its gap. The melt's height is fixed by an assumed volume for each oxide, which the added thickness mostly repeats.", "note": "This is one small glass. Its step scatters from glass to glass by 0.6 to 1.2 V, depending on the layer, so only the mean of many is a prediction. A state's shares are as the DFT code divides it among the atoms, and another division would give other shares.", "zero_of_the_shifts": "The blank only adds HfO₂ to HfO₂, which should shift nothing, yet its vacuum step lies 0.26 ± 0.05 V from that of the stack with no layer, for an unknown cause. So the zero of these shifts is unsure by about that much, and those from the blank were mostly more negative than the measured ones. This layer's mean shift is negative from the blank and positive from the stack with no layer, so the calculation doesn't show which way it moves a threshold.", "threshold_shift_of_all_cells_V": {"mean": -0.159, "standard_error": 0.066, "cells": 127, "mean_from_the_stack_with_no_layer": 0.106}, "r2SCAN": {"vacuum_step_hafnia_less_silica_eV": -1.408, "slab_gap_eV": 3.393, "highest_filled_state_shares": {"O": 0.96, "Si": 0.02, "Hf": 0.01, "Ta": 0.0, "In": 0.01}, "lowest_empty_state_shares": {"O": 0.55, "Si": 0.05, "Hf": 0.03, "Ta": 0.03, "In": 0.34}, "threshold_shift_V": 0.64, "largest_force_left_eV_per_angstrom": 0.078, "dopants": {"In": {"effective_coordination_number": 4.72, "oxygen_bond_angstrom": 2.125, "share_of_its_oxygens_on_Si": 0.48, "share_of_its_oxygens_on_Hf": 0.52}, "Ta": {"effective_coordination_number": 4.32, "oxygen_bond_angstrom": 1.892, "share_of_its_oxygens_on_Si": 0.33, "share_of_its_oxygens_on_Hf": 0.33}}, "Si_O_Si_bridges": 42, "oxygens_on_one_Si": 13, "O_O_bonds": 0}, "structure_from_the_learned_potentials": {"cell_angstrom": [10.5, 10.5, 29.0], "elements": "O Si Si O O Si Si O O Si O O O O O O Si Si O O O O O Si O O O O O Si O O Si Si Si O O O O O Si O Si O O Si O Si O O O O O O Si Si Si O Si O Si O O O O O Si Si Si O O O O O Hf O O O O O Hf O Hf O Hf O O O O Hf O O O O O Hf O Hf Hf O Hf O O Hf Hf O O O O Hf O O Hf O O Hf Hf O Hf Hf O Hf Hf O O O Hf O O O O Hf O Hf O O Hf Hf O O O O O O O O Ta In O In O In O O In O O In O Ta O In O O O O", "tags": "1000100101101101111100110000111110100111001011001001100111001011001001112222122121212212112222211222212112121122122112121111112121122112221111111111111111111111111111", "positions_angstrom": [[1.402, 2.813, 10.814], [0.858, 0.258, 6.498], [0.683, 7.931, 6.15], [0.767, 7.976, 7.78], [4.456, 5.94, 12.69], [5.648, 7.048, 6.404], [1.409, 3.101, 6.563], [0.241, 8.576, 12.467], [6.904, 7.275, 5.352], [4.726, 1.61, 10.92], [1.553, 0.192, 11.774], [8.52, 2.298, 8.025], [5.772, 2.196, 12.095], [4.716, 10.409, 11.114], [2.857, 6.079, 7.87], [3.456, 1.893, 12.156], [9.844, 7.223, 12.764], [6.483, 2.59, 13.518], [8.862, 7.127, 11.469], [2.119, 8.766, 9.924], [10.346, 3.455, 6.305], [1.143, 9.414, 5.616], [2.915, 3.791, 14.743], [4.285, 7.959, 14.886], [4.306, 6.373, 5.748], [8.108, 4.556, 6.804], [7.948, 8.412, 7.437], [8.141, 2.042, 5.552], [7.234, 10.296, 11.805], [7.368, 2.427, 9.277], [8.967, 4.526, 11.124], [1.5, 5.903, 10.175], [5.198, 6.528, 11.417], [8.178, 8.204, 5.816], [6.101, 9.528, 10.985], [1.36, 10.481, 8.021], [1.685, 6.778, 5.622], [3.509, 1.679, 9.72], [6.493, 9.3, 9.454], [0.31, 5.979, 13.029], [8.206, 0.493, 6.106], [6.148, 6.028, 7.553], [8.202, 1.13, 11.878], [6.993, 0.261, 7.201], [8.831, 7.375, 14.066], [0.093, 9.884, 11.514], [1.627, 2.932, 8.15], [8.802, 3.104, 6.629], [10.22, 9.584, 9.955], [5.395, 8.51, 7.134], [6.852, 3.969, 9.055], [8.329, 1.922, 10.488], [4.125, 6.643, 10.183], [9.749, 0.4, 6.62], [2.838, 5.842, 6.276], [2.515, 2.894, 9.487], [8.175, 5.852, 10.706], [6.595, 5.817, 11.089], [6.639, 9.308, 7.869], [1.596, 1.596, 5.93], [1.879, 1.806, 12.108], [2.412, 4.269, 5.99], [5.546, 8.144, 11.639], [5.957, 1.684, 9.673], [9.667, 7.594, 5.626], [8.064, 9.692, 5.111], [2.925, 5.785, 9.464], [0.899, 9.18, 8.871], [7.376, 5.182, 8.121], [8.297, 6.095, 9.093], [8.006, 2.111, 13.141], [3.396, 4.225, 9.644], [4.592, 6.616, 22.078], [4.261, 8.365, 23.889], [3.113, 10.116, 23.463], [7.07, 4.866, 23.842], [6.269, 4.171, 13.841], [9.514, 8.368, 23.886], [7.113, 10.119, 21.883], [5.959, 3.029, 18.24], [0.449, 1.366, 22.356], [8.472, 7.846, 16.822], [5.706, 4.865, 22.364], [8.488, 1.471, 19.868], [3.116, 3.115, 23.46], [1.818, 4.871, 23.839], [0.729, 4.518, 16.056], [7.119, 6.61, 21.881], [3.463, 3.073, 18.252], [7.423, 10.116, 19.683], [4.589, 3.116, 22.07], [4.587, 10.118, 22.078], [9.84, 6.619, 22.073], [1.817, 1.366, 23.829], [9.514, 4.871, 23.889], [2.046, 10.16, 19.795], [3.41, 10.313, 18.191], [8.369, 6.616, 23.466], [5.704, 1.368, 22.368], [9.512, 1.362, 23.884], [8.367, 3.117, 23.471], [3.229, 1.38, 20.171], [1.864, 3.12, 21.876], [2.044, 3.195, 19.809], [4.592, 4.859, 18.411], [7.119, 3.116, 21.885], [0.611, 3.142, 18.444], [9.84, 3.12, 22.081], [0.678, 1.274, 20.18], [9.964, 1.438, 18.321], [9.833, 10.116, 22.068], [7.072, 8.365, 23.835], [4.455, 4.899, 14.473], [1.864, 10.113, 21.876], [1.868, 6.615, 21.876], [7.386, 3.17, 19.689], [7.18, 6.628, 19.783], [4.258, 1.37, 23.888], [4.684, 8.487, 18.444], [3.116, 6.615, 23.464], [0.819, 10.258, 18.105], [4.623, 1.415, 18.743], [1.887, 6.506, 19.713], [3.229, 4.925, 19.979], [0.752, 4.896, 20.315], [8.088, 5.211, 16.08], [0.454, 4.87, 22.362], [5.176, 4.74, 16.378], [1.82, 8.368, 23.833], [6.194, 1.944, 14.995], [0.669, 8.422, 20.047], [8.367, 10.115, 23.465], [7.07, 1.37, 23.844], [10.042, 8.528, 18.178], [8.461, 8.175, 19.575], [4.26, 4.862, 23.883], [0.453, 8.369, 22.358], [5.702, 8.367, 22.364], [5.982, 1.4, 20.249], [0.953, 8.308, 16.419], [8.355, 5.023, 19.314], [5.918, 10.17, 18.326], [3.198, 8.307, 19.762], [3.108, 6.341, 17.939], [5.89, 7.413, 14.934], [3.692, 8.837, 13.659], [1.342, 2.692, 15.26], [6.888, 3.378, 16.295], [8.476, 2.932, 17.741], [3.126, 9.049, 11.676], [5.956, 8.423, 20.215], [9.81, 4.653, 17.737], [2.505, 1.272, 15.624], [4.091, 8.746, 16.306], [2.226, 9.934, 16.4], [5.932, 4.831, 20.167], [0.334, 6.492, 18.176], [0.446, 4.712, 11.417], [5.799, 6.722, 18.272], [7.704, 6.93, 15.486], [10.486, 1.846, 16.249], [1.706, 6.348, 16.329], [1.009, 2.382, 13.35], [9.628, 0.449, 12.174], [8.811, 10.196, 18.143], [3.38, 6.594, 15.043]]}, "structure_after_r2SCAN": {"cell_angstrom": [10.5, 10.5, 29.0], "elements": "O Si Si O O Si Si O O Si O O O O O O Si Si O O O O O Si O O O O O Si O O Si Si Si O O O O O Si O Si O O Si O Si O O O O O O Si Si Si O Si O Si O O O O O Si Si Si O O O O O Hf O O O O O Hf O Hf O Hf O O O O Hf O O O O O Hf O Hf Hf O Hf O O Hf Hf O O O O Hf O O Hf O O Hf Hf O Hf Hf O Hf Hf O O O Hf O O O O Hf O Hf O O Hf Hf O O O O O O O O Ta In O In O In O O In O O In O Ta O In O O O O", "tags": "1000100101101101111100110000111110100111001011001001100111001011001001112222122121212212112222211222212112121122122112121111112121122112221111111111111111111111111111", "positions_angstrom": [[1.503, 2.939, 10.677], [0.858, 0.258, 6.498], [0.683, 7.931, 6.15], [0.767, 7.976, 7.78], [4.458, 5.961, 12.353], [5.648, 7.048, 6.404], [1.409, 3.101, 6.563], [0.35, 8.742, 12.435], [6.904, 7.275, 5.352], [4.75, 1.64, 10.781], [1.542, 0.352, 11.639], [8.52, 2.298, 8.025], [5.769, 2.362, 11.881], [4.74, 10.46, 11.031], [2.857, 6.079, 7.87], [3.483, 1.96, 12.056], [9.964, 7.382, 12.653], [6.373, 2.703, 13.349], [9.166, 7.208, 11.253], [2.153, 8.736, 9.827], [10.346, 3.455, 6.305], [1.143, 9.414, 5.616], [2.74, 4.045, 14.376], [4.183, 8.151, 14.587], [4.306, 6.373, 5.748], [8.108, 4.556, 6.804], [7.948, 8.412, 7.437], [8.141, 2.042, 5.552], [7.23, 10.372, 11.809], [7.381, 2.434, 9.251], [9.188, 4.615, 11.126], [1.834, 5.952, 10.376], [5.366, 6.608, 11.226], [8.178, 8.204, 5.816], [6.131, 9.591, 10.96], [1.36, 10.481, 8.021], [1.685, 6.778, 5.622], [3.548, 1.691, 9.603], [6.564, 9.307, 9.453], [0.444, 6.193, 13.089], [8.206, 0.493, 6.106], [6.148, 6.028, 7.553], [8.192, 1.208, 11.882], [6.993, 0.261, 7.201], [8.776, 7.566, 13.77], [0.098, 10.03, 11.481], [1.627, 2.932, 8.15], [8.802, 3.104, 6.629], [10.24, 9.65, 9.945], [5.395, 8.51, 7.134], [6.852, 3.969, 9.055], [8.327, 1.991, 10.493], [4.434, 6.667, 9.891], [9.749, 0.4, 6.62], [2.838, 5.842, 6.276], [2.606, 2.95, 9.398], [8.388, 5.91, 10.636], [6.828, 5.962, 11.097], [6.639, 9.308, 7.869], [1.596, 1.596, 5.93], [1.908, 1.943, 11.956], [2.412, 4.269, 5.99], [5.602, 8.204, 11.6], [5.992, 1.633, 9.554], [9.667, 7.594, 5.626], [8.064, 9.692, 5.111], [3.121, 5.804, 9.437], [0.899, 9.18, 8.871], [7.376, 5.182, 8.121], [8.392, 6.06, 9.017], [7.912, 2.181, 13.13], [3.565, 4.226, 9.512], [4.349, 6.937, 21.583], [4.019, 8.686, 23.394], [2.871, 10.437, 22.968], [6.828, 5.187, 23.348], [6.251, 4.306, 13.659], [9.272, 8.69, 23.391], [6.871, 10.44, 21.389], [5.775, 3.332, 17.803], [0.207, 1.687, 21.862], [8.258, 8.154, 16.435], [5.464, 5.186, 21.87], [8.274, 1.766, 19.43], [2.874, 3.436, 22.966], [1.576, 5.192, 23.344], [0.523, 4.774, 15.656], [6.877, 6.931, 21.387], [3.278, 3.411, 17.782], [7.214, 10.43, 19.219], [4.347, 3.437, 21.575], [4.345, 10.44, 21.584], [9.598, 6.94, 21.578], [1.574, 1.687, 23.334], [9.272, 5.192, 23.395], [1.835, 10.466, 19.313], [3.222, 10.604, 17.735], [8.127, 6.937, 22.971], [5.462, 1.689, 21.873], [9.27, 1.683, 23.39], [8.125, 3.438, 22.976], [3.015, 1.694, 19.663], [1.621, 3.441, 21.382], [1.858, 3.503, 19.325], [4.375, 5.189, 17.982], [6.877, 3.438, 21.39], [0.48, 3.391, 17.912], [9.597, 3.441, 21.586], [0.453, 1.572, 19.693], [9.751, 1.713, 17.875], [9.591, 10.437, 21.573], [6.83, 8.687, 23.34], [4.329, 5.06, 14.149], [1.621, 10.434, 21.381], [1.626, 6.937, 21.382], [7.173, 3.465, 19.254], [6.977, 6.943, 19.31], [4.016, 1.692, 23.394], [4.502, 8.815, 18.029], [2.874, 6.936, 22.969], [0.628, 10.537, 17.614], [4.422, 1.73, 18.241], [1.662, 6.81, 19.217], [3.005, 5.244, 19.551], [0.498, 5.194, 19.781], [7.977, 5.487, 15.776], [0.212, 5.191, 21.867], [5.06, 5.046, 16.01], [1.578, 8.689, 23.338], [5.914, 2.107, 14.79], [0.44, 8.739, 19.571], [8.125, 10.436, 22.97], [6.828, 1.691, 23.349], [9.841, 8.835, 17.722], [8.247, 8.493, 19.117], [4.018, 5.183, 23.389], [0.211, 8.691, 21.863], [5.46, 8.688, 21.87], [5.754, 1.718, 19.767], [0.776, 8.584, 15.905], [8.14, 5.328, 18.896], [5.732, 10.49, 17.856], [2.963, 8.6, 19.28], [2.841, 6.564, 17.454], [5.76, 7.632, 14.561], [3.586, 9.113, 13.442], [1.151, 2.964, 14.991], [6.753, 3.662, 15.916], [8.314, 3.225, 17.343], [3.091, 9.153, 11.513], [5.748, 8.743, 19.75], [9.648, 4.961, 17.386], [2.362, 1.578, 15.345], [3.93, 8.939, 15.978], [2.071, 10.176, 15.94], [5.706, 5.161, 19.694], [0.111, 6.83, 17.688], [0.654, 4.797, 11.556], [5.592, 7.051, 17.809], [7.562, 7.165, 15.126], [10.237, 2.058, 15.787], [1.484, 6.616, 15.776], [0.925, 2.653, 13.053], [9.617, 0.537, 12.197], [8.605, 10.502, 17.69], [3.275, 6.792, 14.63]]}, "run_times": ["melt and quench of 2 cells with the learned potential PET-MAD, 64 runs (166 atoms): 2,047 to 6,101 s each on 4 vCPUs (AMD EPYC, Intel Xeon).", "r²SCAN relaxation, 128 runs (166 atoms): 127 to 1,337 s each on 16 vCPUs (AMD EPYC, Intel Xeon).", "HSE06 single point, 4 runs (166 atoms): 655 to 1,292 s each on 16 vCPUs (AMD EPYC, Intel Xeon)."]}